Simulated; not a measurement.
{"formula": "YInGa2Cl6", "space_group": "R3", "property": "spin–orbit splittings at the band edges", "method": {"name": "r²SCAN with spin–orbit coupling", "program": "dft", "known_error": "In our tests on 11 semiconductors with no atom heavier than tellurium, r²SCAN's split-off energies were typically 5% under the measured ones (in Carrier and Wei, arXiv:cond-mat/0403409), while its gaps are usually too narrow, and its spin splittings have had only one test against measurement (Sakano et al., arXiv:1205.3005)."}, "notes": ["The bands, and so the gap, were made self-consistent with spin–orbit coupling, with no atom moved.", "Coordinates of k are in the reciprocal axes of the conventional cell.", "The remaining notes are on the crystal's structure and ground state.", "The gap of a halide in r²SCAN+rVV10 is typically 25 to 35% too narrow, by our tests."], "caution": "The crystal's structure or ground state is in some doubt; see the notes after the results.", "structure": {"cell": {"a": 7.7, "c": 16.666}, "sites": [["Y", "3a", 0, 0, 0], ["In", "3a", 0, 0, 0.4569], ["Ga", "3a", 0, 0, 0.2265], ["Ga", "3a", 0, 0, 0.7024], ["Cl", "9b", 0.0729, 0.3364, 0.5928], ["Cl", "9b", 0.0864, 0.6851, 0.7743]], "relaxed_in": "r²SCAN+rVV10", "starting_structure": "a calculated one from the Alexandria database"}, "values": {"r²SCAN_gap_without_the_coupling_eV": 3.23, "r²SCAN_gap_with_the_coupling_eV": 3.2, "valence_top_at": "zone-boundary point k = (0, 0, 1.5)", "conduction_bottom_at": "near k = (0.28, 0.48, 0.32)", "valence_spin_splitting_meV": 0, "valence_spin_splitting_coefficient_α_eV_Å": "under 0.05", "conduction_spin_splitting_meV": 48}, "ground_state": {"method": "r²SCAN+rVV10", "program": "dft", "energy_above_hull_meV_per_atom": 132, "magnetic_order": "none"}, "notes_on_the_results": {"notes": ["Without the coupling, neither edge is a threefold level that lies clear of the other bands, so no split-off energy is given.", "Spins at the valence edge: the band's two branches lie within 1 meV of each other. Near the zone-boundary point k = (0, 0, 1.5) they have no splitting that is linear in k, or one with a coefficient under 0.05 eV Å. The fit gives about 0.029, which is too small to be resolved here.", "Spins at the conduction edge: the band's two branches lie 48 meV apart. The edge is a valley away from the k-points at which time reversal makes them meet, so it has no linear coefficient. Of such points the band comes nearest to the edge at the zone-boundary point k = (0, 0.5, 1), 50 meV higher, near which its branches part by 2αk, with α of 0.21 eV Å roughly along [3 −2 2], 0.10 roughly along [3 1 −1], and next to nothing at right angles to both.", "The remaining notes are on the crystal's structure and ground state.", "The crystal's relaxation moved far from the starting structure."]}, "run_times": {"this_property": ["r²SCAN single point, 2 runs (10 atoms): 6 s (50 k-points) and 13 s (162 k-points) on 4 vCPUs.", "r²SCAN single point with band energies, 3 runs (10 atoms, 50 k-points): from 8 s (bands at 15 k-points) to 17 s (bands at 47 k-points) on 4 vCPUs (Intel Xeon), summing to 38 s.", "r²SCAN+SOC single point with band energies (10 atoms, 50 k-points, with a search for the band edges over many further k-points): 23 s on 16 vCPUs (Intel Xeon).", "Together these used 9.9 vCPU-minutes."]}}